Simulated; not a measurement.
{"formula": "USi2", "space_group": "I4_1/amd", "property": "relaxed structure and ground state", "method": {"name": "B3LYP", "program": "The DFT code and perhaps", "in_general": "The crystal is relaxed with density functional theory in a plane-wave PAW code, using B3LYP, a hybrid functional that was fitted to molecules, with a fifth of exact exchange, with spin. DFT starts from a learned potential's guess (PET-MAD or PET-OMat) where that lies near the starting structure, and from the starting structure too where the guess goes far. A few collinear magnetic orders are tried wherever a moment survives, and the relaxation keeps the starting symmetry unless such an order lowers it. All this is at 0 K, for perfectly ordered crystals, without zero-point energy, spin–orbit coupling, a Hubbard U or long-range dispersion forces. Here r²SCAN relaxes each crystal first and searches its magnetic orders. B3LYP then relaxes it again on a coarser k-mesh, and its energy is corrected to the usual mesh by the change that r²SCAN shows between the two. In HSE06, where we tested it, that leaves an error of about 2 meV per atom in an insulator, and up to 20 in a metal. Where both functionals give a crystal no moments and a gap of over 0.15 eV, and r²SCAN shows that the coarser mesh displaces its structure, that is corrected in the same way.", "caveats": ["Elemental U has several states of the f electrons in B3LYP, and we haven't checked that the lowest is found. So a formation energy is less sure than usual.", "The moments on uranium are the spins alone, without the orbital moment, which opposes the spin and is usually as large or larger. The real moments on uranium, and their order, may be quite different, and in many such metals they vanish.", "Real samples usually lack some of their Si. This is the ideal structure, with none missing."]}, "notes": ["The moments on uranium are the spins alone, without the orbital moment, which opposes the spin and is usually as large or larger. The real moments on uranium, and their order, may be quite different, and in many such metals they vanish.", "Uranium has no stable isotope, so this crystal is radioactive.", "B3LYP began from r²SCAN's result, and ran on a coarser k-mesh. Its energy is corrected to the usual mesh by the change that r²SCAN shows between the two, which in a metal leaves it uncertain by 5 to 20 meV per atom.", "Elemental U has several states of the f electrons in B3LYP, and we haven't checked that the lowest is found. So a formation energy is less sure than usual."], "caution": "Some of these results are doubtful; see the notes after them.", "structure": {"origin_choice": 2, "cell": {"a": 3.99, "c": 15.052}, "sites": [["U", "4a", 0, 0.75, 0.125], ["Si", "8e", 0, 0.25, 0.2935]], "relaxed_in": "B3LYP", "starting_structure": "a calculated one from the Materials Project", "before_relaxation": {"left_out_as_compressed": true, "compared_with": "the relaxed cell, which is over 3% larger"}}, "values": {"volume_Å3_per_atom": 19.97, "density_g_per_cm3": 8.15, "formation_energy_eV_per_atom": -0.452, "band_gap_eV": 0.0, "magnetic_order": "ferromagnetic", "net_spin_moment_μB_per_formula_unit": 2.52, "largest_atomic_spin_moment_μB": 2.36}, "notes_on_the_results": {"notes": ["Relaxed USi₂: space group I4_1/amd, 6 atoms in the primitive cell, 19.97 Å³ per atom, 8.15 g/cm³", "Neighbours: U has 12 Si (8 at 3.08 and 4 at 3.23 Å). Si has 3 Si (2 at 2.39 and 1 at 2.45 Å) and 6 U (4 at 3.08 and 2 at 3.23 Å). The shortest U–U distance is 3.99 Å.", "Formation energy: −0.452 eV per atom, from α-U (space group Cmcm) and Si (space group Fd-3m).", "Magnetism: ferromagnetic, with a net moment of 2.52 μB per formula unit (μ₀M = 0.490 T). The moments within atomic spheres, whose radii are about 0.4 of each atom's shortest bond and so grow with it, are U 2.36, Si −0.04 μB. r²SCAN puts a state with other moments lower, but this is the lowest that B3LYP reached. In r²SCAN itself, the best order with opposed spins lies 2.0 meV per U below parallel spins.", "A second start, with a U on the open shells, didn't converge in at least one of the states that were compared. So a lower state may have been missed, which can lie 0.2 eV per atom below this one.", "This order strains the crystal by up to 1.5%, which is averaged out in the structure above.", "r²SCAN had relaxed the crystal to 18.70 Å³ per atom.", "Band gap (B3LYP): none, so it is a metal."]}, "run_times": {"this_calculation": ["r²SCAN single point, 8 runs (6 atoms): from 6 s (400 k-points, light settings) to 37 s (800 k-points, spin-polarised) on 4 vCPUs (AMD EPYC), summing to 2.5 min.", "r²SCAN single point, 13 runs (spin-polarised): from 20 s (12 atoms, 288 k-points, light settings) to 5.5 min (24 atoms, 288 k-points) on 16 vCPUs, summing to 32 min.", "r²SCAN relaxation, 5 runs (spin-polarised): from 28 s (6 atoms, 400 k-points, 6 steps) to 6.2 min (24 atoms, 96 k-points, 8 steps) on 16 vCPUs (AMD EPYC), summing to 17 min.", "B3LYP single point, 3 runs (24 atoms, 64 k-points, spin-polarised): 45 to 63 min each on 32 vCPUs (AMD EPYC), summing to 2.6 h.", "PBEsol+U single point, with its SCF unconverged (24 atoms, 9 k-points, spin-polarised): 4.5 min on 4 vCPUs (AMD EPYC).", "PBEsol+U single point, 4 runs (24 atoms, 9 k-points, spin-polarised): 20 s to 5.8 min each on 4 vCPUs (AMD EPYC), summing to 7.8 min.", "PBEsol+U single point (24 atoms, 9 k-points, spin-polarised): 4.0 min on 16 vCPUs (AMD EPYC).", "PBEsol+U search for the lowest filling of the orbitals, 2 runs (24 atoms, 9 k-points, spin-polarised, light settings): 2.6 to 7.0 min each on 4 vCPUs (AMD EPYC).", "B3LYP single point, with its SCF unconverged, 2 runs (24 atoms, 64 k-points, spin-polarised): 6.3 to 7.7 min each on 32 vCPUs (AMD EPYC).", "B3LYP relaxation (24 atoms, 64 k-points, spin-polarised, 7 steps): 2.8 h on 32 vCPUs (AMD EPYC).", "B3LYP relaxation, unfinished (24 atoms, 64 k-points, spin-polarised): 10 h on 32 vCPUs (Intel Xeon).", "Together these used 518 vCPU-hours."]}}